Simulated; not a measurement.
{"guest": "Zn", "face": "ZrSi₂(021)", "about": "Zn in place of Zr, from the face inwards. That bears on whether it gathers at the face of a growing film of ZrSi2, or is buried in it. The face was cut from the crystal with a = 3.70, b = 14.79, c = 3.67 Å, with Si outermost.", "method": "Plane-wave PAW DFT in VASP 6.6.1, with its usual datasets at 450 eV. rev-vdW-DF2 made the structures, from the proposals of the learned potential PET-MAD. RPBE, BEEF-vdW and r²SCAN+rVV10 are single points on those, with all lengths scaled to each one's own lattice. The face is an ideal one, in a small cell with no other defect, and energies are electronic unless they say otherwise. The slab is Zr16Si32, 12.2 Å thick with its lowest 16 atoms held, in a cell of 0.61 nm² by 25.7 Å. Its k-mesh is 3×3 for structures and 4×5 shifted for energies, which are extrapolated from a Gaussian smearing of 0.2 eV, and have a dipole correction. The slab's runs have no spin, and each state was tested for a magnet from one start in rev-vdW-DF2. Against rev-vdW-DF2's, lengths are +0.7% in RPBE, +0.0% in BEEF-vdW, -0.2% in r²SCAN+rVV10. The guest is counted from solid Zn, and the atom that it replaces from solid Zr, which needn't be in equilibrium with this compound.", "search": "One Zr atom was replaced in each of 3 of its planes. At each site, PET-MAD relaxed 32 starts up to 1.5 Å off the site, and DFT the lowest one or two that stayed within 2.4 Å of it and left the other atoms on theirs. Any structure in which whole planes of the film had slid was set aside, even if lower, since these values are for the unfaulted film. The guest may be lower between the atoms, on top of the face, or where a neighbour has filled the site, none of which is sought here, and nor is any barrier.", "known_errors": ["Our check against measurements, mostly quoted ones, had only lone atoms in pure metals, with no halogen and only two on a lattice site. It added the interstitials' zero-point energies. For the deepest H's energy against the enthalpy of solution in the bulk, in 14 cases (H), rev-vdW-DF2 was off by a mean 0.11 eV (24% of their mean size), and by 21% in the changes between them, which met our mark. The first figure is 42% in RPBE, 52% in BEEF-vdW and 23% in r²SCAN+rVV10. For the face's state against the deepest, beside the enthalpy of segregation, in 15 cases (C, S, Si and H), rev-vdW-DF2 was off by a mean 0.29 eV (23% of their mean size), and by 56% in the changes between them, which missed our mark. The first figure is 25% in RPBE, 25% in BEEF-vdW and 30% in r²SCAN+rVV10. Those on a lattice site were off by 0.70 eV (50%) and 0.75 eV (79%), against measurements that we had marked beforehand as weak.", "In random samples, the differences between a case's states and tops moved by a mean 0.01 eV (1% of their mean size) and at most 0.10 eV, in 174 cases, with two more k-points each way in rev-vdW-DF2. Lone atoms' formation energies then moved by a mean 0.01 eV (1% of their mean size) and at most 0.14 eV, in 171 cases. The Bader charges' grid wasn't tested.", "Our DFT code, a second code with its own datasets, differed on the energies between states and tops by a mean 0.02 eV (1% of their mean size) and at most 0.14 eV, in 122 cases, and in r²SCAN+rVV10 by a mean 0.02 eV (1% of their mean size) and at most 0.15 eV, in 122 cases. It didn't repeat the formation energies.", "On lattice sites, a larger slab moved those differences in rev-vdW-DF2 by a mean 0.11 eV (13% of their mean size) and at most 0.53 eV, in 18 cases, and the formation energies by a mean 0.09 eV (5% of their mean size) and at most 0.59 eV, in 20 cases.", "Between the atoms, a larger slab moved those differences in rev-vdW-DF2 by a mean 0.08 eV (4% of their mean size) and at most 0.37 eV, in 9 cases, and the formation energies by a mean 0.05 eV (4% of their mean size) and at most 0.20 eV, in 9 cases.", "With three times the starts, on the same potential, 1 of 119 states and 1 of 15 tops were new or over 0.05 eV lower."], "sites": [{"site_under_the_outermost_atoms_Å": 1.1, "the_guest_lies": "beside or over the vacancy, rather than in it", "formation_energy_eV": {"rev-vdW-DF2": 2.81, "RPBE": 2.75, "BEEF-vdW": 2.77, "r²SCAN+rVV10": 3.18, "range": "0.43 eV, 15% of their mean size", "signs": "agree"}, "energy_over_that_at_4.6_Å_eV": {"rev-vdW-DF2": -1.2, "RPBE": -1.13, "BEEF-vdW": -1.3, "r²SCAN+rVV10": -1.08, "range": "0.22 eV, 19% of their mean size", "signs": "agree"}, "in_rev-vdW-DF2": {"move_off_the_site_Å": 1.39, "height_over_the_clean_face's_outermost_atoms_Å": 0.05, "nearest_neighbours_Å": {"Si": [2.39, 2.45, 2.88]}, "bader_charge_e": 0.19, "largest_move_of_a_film_atom_Å": 0.24, "it_and_its_neighbours_Å": "Zn 0.00 0.00 0.05; Si -2.32 0.17 -0.52; Si 2.39 -0.55 0.02; Si -1.32 -1.52 -2.01"}}, {"site_under_the_outermost_atoms_Å": 4.3, "the_guest_lies": "in the site", "formation_energy_eV": {"rev-vdW-DF2": 4.37, "RPBE": 4.23, "BEEF-vdW": 4.39, "r²SCAN+rVV10": 4.66, "range": "0.43 eV, 10% of their mean size", "signs": "agree"}, "energy_over_that_at_4.6_Å_eV": {"rev-vdW-DF2": 0.36, "RPBE": 0.35, "BEEF-vdW": 0.31, "r²SCAN+rVV10": 0.41, "range": "0.10 eV, 28% of their mean size", "signs": "agree"}, "in_rev-vdW-DF2": {"move_off_the_site_Å": 0.6, "height_over_the_clean_face's_outermost_atoms_Å": -4.09, "nearest_neighbours_Å": {"Si": [2.44, 2.56, 2.6, 2.63, 2.7, 2.87]}, "bader_charge_e": 0.26, "largest_move_of_a_film_atom_Å": 0.2, "it_and_its_neighbours_Å": "Zn 0.00 0.00 -4.09; Si -2.32 -0.59 -3.59; Si 0.14 1.86 -2.34; Si 0.90 -1.73 -2.37; Si -1.80 1.48 -5.32; Si -0.96 -2.21 -5.31; Si -0.51 -0.18 -6.91"}}, {"site_under_the_outermost_atoms_Å": 4.6, "the_guest_lies": "beside or over the vacancy, rather than in it", "formation_energy_eV": {"rev-vdW-DF2": 4.01, "RPBE": 3.88, "BEEF-vdW": 4.08, "r²SCAN+rVV10": 4.26, "range": "0.38 eV, 9% of their mean size", "signs": "agree"}, "in_rev-vdW-DF2": {"move_off_the_site_Å": 1.28, "height_over_the_clean_face's_outermost_atoms_Å": -3.41, "nearest_neighbours_Å": {"Si": [2.5, 2.5, 2.51, 2.6, 2.61, 2.9], "Zr": [3.04]}, "bader_charge_e": 0.13, "largest_move_of_a_film_atom_Å": 0.97, "it_and_its_neighbours_Å": "Zn 0.00 0.00 -3.41; Si 1.10 2.23 -3.67; Si 1.93 -1.57 -3.69; Si 0.55 0.11 -0.96; Si -1.43 -2.17 -3.29; Si -2.24 1.33 -3.30; Si 2.15 0.48 -5.29; Zr -2.12 -0.49 -1.29"}}], "doubts": ["Some of these results are doubtful; see the notes after them."], "notes_on_the_results": {"doubts": ["The state at 4.3 Å wasn't fully relaxed, and has a force of 0.09 eV/Å."]}, "run_times": ["rev-vdW-DF2 single points on a crystal at several volumes in VASP, 3 runs (2 to 6 atoms): 289 to 877 s each on 16 vCPUs (AMD EPYC, Intel Xeon).", "RPBE single points on a crystal at several volumes in VASP, 3 runs (2 to 6 atoms): 47 to 248 s each on 16 vCPUs (AMD EPYC, Intel Xeon).", "BEEF-vdW single points on a crystal at several volumes in VASP, 3 runs (2 to 6 atoms): 263 to 932 s each on 16 vCPUs (Intel Xeon).", "r²SCAN+rVV10 single points on a crystal at several volumes in VASP, 3 runs (2 to 6 atoms): 166 to 2,069 s each on 16 vCPUs (AMD EPYC).", "a search with the learned potential PET-MAD, 4 runs (48 atoms): 34 to 41 s each on 16 vCPUs (AMD EPYC, Intel Xeon).", "rev-vdW-DF2 relaxation of a slab in VASP, with the learned potential PET-MAD choosing the steps, 5 runs (48 atoms): 374 to 1,497 s each on 16 vCPUs (AMD EPYC, Intel Xeon).", "rev-vdW-DF2 single point on a slab in VASP, with Bader's charges by critic2, 4 runs (48 atoms): 431 to 2,008 s each on 16 vCPUs (AMD EPYC, Intel Xeon).", "RPBE, BEEF-vdW and r²SCAN+rVV10 single points on a slab in VASP, 4 runs (48 atoms): 2,679 to 4,151 s each on 16 vCPUs (AMD EPYC, Intel Xeon).", "rev-vdW-DF2 test for spin in VASP, 4 runs (48 atoms): 939 to 6,091 s each on 16 vCPUs (AMD EPYC)."]}